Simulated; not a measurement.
{"formula": "LiCl5", "space_group": "Cm", "property": "band gap", "method": {"name": "HSE06, without phonons or spin–orbit coupling, but for the values that name the coupling", "program": "dft", "known_error": "In our tests on 150 semiconductors to which it gave 1 to 4 eV, HSE06 missed the measured gap by 0.3 eV on average, and was up to about 1 eV too narrow in ionic ones."}, "notes": ["Coordinates of k are in the reciprocal axes of the conventional cell."], "caution": "The crystal's structure or ground state is in some doubt; see the notes after the results.", "structure": {"cell": {"a": 6.715, "b": 3.842, "c": 11.444, "beta": 98.04}, "sites": [["Li", "2a", 0, 0, 0], ["Cl", "2a", 0.2439, 0, 0.55], ["Cl", "2a", 0.4141, 0, 0.709], ["Cl", "2a", 0.44, 0, 0.3407], ["Cl", "2a", 0.5356, 0, 0.1779], ["Cl", "2a", 0.6567, 0, 0.9454]], "relaxed_in": "r²SCAN+rVV10", "starting_structure": "a calculated one from the Alexandria database"}, "values": {"band_gap_eV": 3.39, "gap_type": "indirect", "valence_top_at": "zone-boundary point k = (1, 0, −0.5)", "conduction_bottom_at": "Γ", "least_direct_gap_eV": 3.49, "least_direct_gap_at": "Γ", "band_gap_with_spin_orbit_eV": 3.39}, "ground_state": {"method": "r²SCAN+rVV10", "program": "dft", "energy_above_hull_meV_per_atom": 41, "band_gap_eV": 2.26, "magnetic_order": "none"}, "notes_on_the_results": {"notes": ["Spin–orbit coupling doesn't change the gap in r²SCAN on this structure, and so is taken not to change HSE06's.", "The remaining notes are on the crystal's structure and ground state.", "The crystal's relaxation moved far from the starting structure."]}, "run_times": {"this_property": ["HSE06 single point with band energies (6 atoms, 72 k-points, bands at 7 k-points): 10 s on 16 vCPUs (AMD EPYC).", "r²SCAN single point, 2 runs (6 atoms): 8 s (72 k-points) and 15 s (288 k-points) on 4 vCPUs (AMD EPYC).", "r²SCAN single point with band energies, 3 runs (6 atoms, 72 k-points): from 8 s (bands at 11 k-points) to 19 s (bands at 137 k-points) on 4 vCPUs (AMD EPYC), summing to 37 s.", "r²SCAN+SOC single point with band energies (6 atoms, 72 k-points, with a search for the band edges over many further k-points): 14 s on 16 vCPUs (AMD EPYC).", "Together these used 10 vCPU-minutes.", "Of these, the runs added for a study of the band edges with spin–orbit coupling (methods run: r²SCAN, r²SCAN+SOC) used 7.7 vCPU-minutes.", "A calculation may also rest on runs that weren't added for it."]}}